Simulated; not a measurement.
{"formula": "La3AlN", "space_group": "Pm-3m", "property": "surface energy and work function", "of": {"face": "(1 1 1)", "termination": "half a plane of N, with La3Al at 1.47 Å beneath it as cut"}, "method": {"name": "r²SCAN+rVV10 on a slab", "program": "dft", "known_error": "In our r²SCAN tests, work functions were 0.2 eV too low on average and up to 0.7 (37 faces of 16 crystals), and five elements' mean surface energies within 21% of measurement; compounds' are untested."}, "notes": ["The surface stress is rough: in our test on one face of a metal, it went from 0.8 to 1.9 N/m with the mesh and the thickness.", "The cut leaves half of one plane on each side, and a face that ends in a whole plane can have very different values.", "The cut breaks 13.4 La–Al (3.59 Å), 13.4 La–La (3.59 Å) and 6.7 La–N (2.54 Å) bonds per nm², for the two new faces together.", "The slab is bare and stoichiometric. A learned potential (PET-OMat) chose its cut and starting positions, from which r²SCAN+rVV10 relaxed it. A reconstruction may have been missed, and no other thickness was tried."], "values": {"surface_energy_J_per_m2": 1.25, "work_function_eV": 3.24, "tensile_surface_stress_averaged_over_directions_N_per_m": 0.7, "outer_atoms_move_out_from_slab_middle_A": {"N": -0.6}}, "structure": {"cell": {"a": 5.082}, "sites": [["La", "3c", 0, 0.5, 0.5], ["Al", "1a", 0, 0, 0], ["N", "1b", 0.5, 0.5, 0.5]], "relaxed_in": "r²SCAN+rVV10", "starting_structure": "a calculated one from the Materials Project", "slab": {"atoms": 50, "thickness_A": 14.7, "surface_cell": {"a": 7.19, "b": 12.45, "gamma": 90.0}}}, "ground_state": {"method": "r²SCAN+rVV10", "program": "dft", "energy_above_hull_meV_per_atom": 0, "magnetic_order": "none"}, "notes_on_the_results": {"notes": ["Another cut of this face gives 1.28 J/m², as the mean of its two sides."]}, "run_times": {"this_property": ["The learned potential PET-OMat, first guess at the structure, which DFT may not use (5 atoms): 10 s on 4 vCPUs (AMD EPYC).", "The learned potential PET-OMat, screening and relaxations of candidate slabs, 3 runs (at most 112 atoms): from 32 s (1 face) to 2.8 min (7 faces) on 16 vCPUs (AMD EPYC), summing to 4.3 min.", "r²SCAN+rVV10 relaxation in a fixed cell, 4 runs (cell with vacuum): from 20 s (15 atoms, 64 k-points, 4 steps) to 1.9 min (50 atoms, 18 k-points, 6 steps) on 16 vCPUs (AMD EPYC), summing to 4.0 min.", "r²SCAN+rVV10 single point, 5 runs: from 15 s (15 atoms, 121 k-points, cell with vacuum) to 82 s (50 atoms, 40 k-points, cell with vacuum) on 16 vCPUs (AMD EPYC), summing to 4.1 min.", "r²SCAN+rVV10 single point, 3 runs (5 atoms): from 22 s (1,573 k-points) to 48 s (1,472 k-points) on 4 vCPUs (AMD EPYC), summing to 1.8 min.", "Together these used 3.4 vCPU-hours.", "These runs were for 4 cuts of its faces together."]}}